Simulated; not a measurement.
{"step": "Al(CH3)2(Cp)* → Al(CH3)(Cp)* + CH3*", "abbreviations": {"Cp": "cyclopentadienyl, C5H5"}, "face": "RuAl(110)", "about": "Part of a network of reactions for the thermal atomic layer deposition of RuAl on itself. The slab was cut from the crystal at rev-vdW-DF2's lattice (a = 2.993 Å), and is 6.3 Å thick, with its lowest 50% of atoms held and Al and Ru outermost. In rev-vdW-DF2 its surface energy is 42% above that of the lowest face that was tried, (100), at chemical potentials midway between those of the film's equilibria with its two neighbouring solids. In rev-vdW-DF2's tests of this slab with Cl, CO and an adatom, a finer k-mesh than the energies' moved an energy of adsorption by up to 0.007 eV (0.4%), a wider cell (where the site was the same) by 0.01 eV (0.6%), and more held layers by 0.05 eV (2.7%), where the percentages are of those energies' mean size. The clean slab has no moment in rev-vdW-DF2, but r²SCAN+rVV10 has a magnetic state that is 1 meV an atom lower, which isn't used.", "method": "Plane-wave PAW DFT in our DFT code. rev-vdW-DF2 made the structures and vibrations, from starts that learned potentials proposed, and r²SCAN+rVV10, optB88-vdW and RPBE are single points on those structures. optB88-vdW is close kin to rev-vdW-DF2, so their agreement shows little, and RPBE has no dispersion, so it binds large fragments too weakly. A star marks what is adsorbed. Each fragment is alone in its cell on a clean face, where a film that grows is crowded and rough. Energies are electronic, with no zero-point energy unless they say so. The slab is Al32Ru32, with its lowest 32 atoms held, in a cell of 1.01 nm² by 25 Å, with a dipole correction. Its k-mesh is 2×2 shifted for structures and 3×3 for energies, which are extrapolated from a Gaussian smearing of 0.2 eV. Each energy had a search for lower electronic states. rev-vdW-DF2's also tested for a magnet, and the other methods have spin only where it found one. Wavenumbers are with the slab held still, so by the reduced mass the stretch of a bond to one of its atoms is too low, by up to about half where that atom is much the lighter. Reactants and products are each at their lowest found, and apart, from runs that aren't among those timed here. Free molecules and solids were relaxed in rev-vdW-DF2 too, in cells and meshes of their own, and each method has one cutoff for them and the slab. Atoms count as bonded within 1.22 times the sum of their covalent radii plus 0.1 Å, and hollows of different stacking aren't told apart.", "search": "The learned potential PET-MAD began 18 scans and 40 guesses with the bonds half made, and refined the lowest, which it also tried at 24 other places. Another learned potential climbed from 32 copies of the lowest tops. DFT tried 3 of the lowest paths, and a lower one may exist. Moves between sites and conformers are taken to be faster than the step. One calculator jumped between all these structures, which is the likely cause of any warning on its trajectory's energy.", "known_errors": ["Against 15 barriers of small molecules on Ru, Rh, Ir and NiAl, derived from measurements (three are those of functionals that match molecular beams, one of them RPBE), the mean absolute error was 0.41 eV (46% of the mean size) in rev-vdW-DF2, 0.50 (55%) in r²SCAN+rVV10, 0.35 (39%) in optB88-vdW and 0.16 (18%) in RPBE. On average rev-vdW-DF2 put the 7 from the gas 0.56 eV (77%) too low, the 5 splittings on the surface 0.29 eV (31%) too low and the 3 recombinations 0.28 eV (22%) too high. In rev-vdW-DF2, 29 differences between them of over 0.2 eV (0.87 on average) were 58% off, and 86% had the right sign. So rev-vdW-DF2 missed our pass mark (0.2 eV and 25%, with differences under 50% off and 85% right in sign). RPBE met it. Trends between faces are barely tested. No measured case had a halogen, a precursor or a large ligand, or was on Mo or a silicide.", "In all 26 whole reactions that were checked against tabulated enthalpies (of metal halides, carbonyls and RuO₄), all four methods put the way from the gaseous precursor to the film too far uphill, by a mean 1.6 to 1.9 eV a molecule (47% to 57% of the mean size). Their spread doesn't show this error, and how it's shared among the steps is unknown.", "A random 162 steps were searched again on PET-MAD alone, about three times as hard and from another seed. In rev-vdW-DF2 its top was over 0.1 eV lower (about 14% of a typical barrier) in 24, and that much higher in 11. Only 10 of the lower ones were converged saddles that lead to the products, and those were at most 0.5 eV lower.", "As a test of the program alone, VASP made r²SCAN+rVV10 single points on the same structures for 1099 steps of smaller fragments without spin. Its barriers differed from our DFT code's by a mean 0.004 eV (0.6% of their mean size), and by at most 0.03."], "outcome": "In DFT a rough band between a minimum of the reactants and one of the products showed no saddle above both, so the top is the highest minimum on it.", "top_above_the_reactants_eV": {"rev-vdW-DF2": 0.01, "r²SCAN+rVV10": 0.08, "optB88-vdW": 0.01, "RPBE": -0.07, "range": "0.15 eV, of values near zero (0.07 eV without RPBE)"}, "top_above_the_free_molecule_eV": {"rev-vdW-DF2": -3.03, "r²SCAN+rVV10": -3.34, "optB88-vdW": -2.81, "RPBE": -1.08, "range": "2.26 eV, 88% of their mean size (0.53 eV without RPBE)", "signs": "agree"}, "reaction_energy_eV": {"rev-vdW-DF2": -0.07, "r²SCAN+rVV10": -0.02, "optB88-vdW": 0.01, "RPBE": -0.14, "range": "0.15 eV, of values near zero (0.08 eV without RPBE)", "signs": "too near zero to tell"}, "rates": {"about": "By transition-state theory, at kT/h over the highest in free energy of the top and the two sides, with no tunnelling, diffusion or count of equivalent paths. Where two fragments meet, a constant is per site, and is to be multiplied by both coverages. The adsorbate's atoms vibrate harmonically on a rigid slab, with imaginary modes and those under 50 cm⁻¹ raised to that, which understates the entropy of what is loosely bound.", "°C": [200, 300, 400], "forward": {"rev-vdW-DF2_zero_point_change_to_the_top_eV": 0.03, "rev-vdW-DF2_prefactor_over_the_top_at_300_°C_per_s": "6.6e+13", "log10_rate_constant_per_s": {"rev-vdW-DF2": [13.0, 13.1, 13.1], "r²SCAN+rVV10": [12.5, 12.8, 13.1], "optB88-vdW": [13.0, 13.1, 13.1], "RPBE": [13.0, 13.1, 13.1], "range": [0.5, 0.3, 0.0], "range_without_RPBE": [0.5, 0.3, 0.0]}}, "backward": {"rev-vdW-DF2_zero_point_change_to_the_top_eV": 0.05, "rev-vdW-DF2_prefactor_over_the_top_at_300_°C_per_s": "2.0e+13", "log10_rate_constant_per_s": {"rev-vdW-DF2": [11.5, 11.7, 11.9], "r²SCAN+rVV10": [11.6, 12.0, 12.2], "optB88-vdW": [12.4, 12.5, 12.5], "RPBE": [10.8, 11.2, 11.4], "range": [1.6, 1.3, 1.1], "range_without_RPBE": [0.9, 0.8, 0.6]}}, "from_the_gas": {"about": "Of an ideal gas that is trapped at every collision, and then either leaves or takes this step, on 15 sites a nm².", "collisions_per_site_and_s_at_10_Pa": [7300.0, 6600.0, 6100.0], "log10_chance_per_collision": {"rev-vdW-DF2": [0.0, 0.0, 0.0], "r²SCAN+rVV10": [0.0, 0.0, 0.0], "optB88-vdW": [0.0, 0.0, 0.0], "RPBE": [0.0, 0.0, -0.2], "range": [0.0, 0.0, 0.2], "range_without_RPBE": [0.0, 0.0, 0.0]}}}, "in_rev-vdW-DF2": {"apart": {"Al(CH3)2(Cp)*": "Al to 1 Al and 2 Ru; C to 1 Ru (×4)", "Al(CH3)(Cp)*": "Al to 2 Al and 2 Ru; C to 1 Ru (×4); C to 1 Al", "CH3*": "C to 1 Al and 2 Ru"}, "along_the_path": {"before": {"eV_against_the_top_on_the_structures_mesh": 0.0, "parting_Al1–C6_Å": 2.24, "bonded": "Al to 2 Al and 2 Ru; C to 1 Ru (×5); C to 1 Al"}, "top": {"eV_against_the_top_on_the_structures_mesh": 0.0, "parting_Al1–C6_Å": 2.24, "bonded": "Al to 2 Al and 2 Ru; C to 1 Ru (×5); C to 1 Al"}, "after": {"eV_against_the_top_on_the_structures_mesh": -0.17, "parting_Al1–C6_Å": 2.98, "bonded": "Al to 2 Al and 2 Ru; C to 2 Ru; H to 1 Ru; C to 1 Ru (×4); C to 1 Al"}}, "at_the_top": {"bonds_to_the_slab_Å": {"Al1–Ru(s)": [2.52, 2.59], "Al1–Al(s)": [2.62, 3.17], "C6–Ru(s)": [2.28], "C10–Ru(s)": [2.27], "C12–Al(s)": [2.36], "C14–Ru(s)": [2.26], "C16–Ru(s)": [2.24], "C18–Ru(s)": [2.23]}, "own_bonds_Å": {"Al1–C2": 1.98, "Al1–C6": 2.24, "Al1–C12": 2.15, "C10–C12": 1.52, "C12–C14": 1.52, "C14–C16": 1.43, "C10–C18": 1.43, "C16–C18": 1.48}, "bader_charge_e": -0.28, "bader_charges_e": {"Al1": 2.06, "C2": -0.69, "C6": -0.48, "C10": -0.15, "C12": -0.68, "C14": -0.15, "C16": -0.15, "C18": -0.14}, "work_function_eV": {"clean": 4.91, "with_it": 4.32}, "d_band_centre_of_the_bonded_atoms_when_clean_eV": -0.83, "largest_move_of_a_slab_atom_Å": 0.17, "wavenumbers_cm-1": "60 78 106 124 134 141 156 202 217 224 232 263 274 323 366 380 498 553 564 607 645 653 690 726 733 781 789 853 894 912 943 953 968 1030 1036 1140 1165 1199 1218 1287 1309 1347 1378 1391 1399 1412 2810 2829 2883 2916 2987 2992 3002 3060 3065 3074 3082", "structure_Å": "Al1 0.00 0.00 1.99; C2 -0.28 1.20 3.54; H3 0.54 1.93 3.63; H4 -0.34 0.64 4.49; H5 -1.21 1.77 3.42; C6 -1.59 -1.54 2.32; H7 -0.79 -1.71 3.07; H8 -2.34 -0.89 2.80; H9 -2.05 -2.55 2.26; C10 3.16 -0.80 2.18; H11 3.49 0.14 2.63; C12 1.72 -1.23 2.38; H13 1.46 -1.04 3.45; C14 1.77 -2.74 2.18; H15 1.00 -3.36 2.63; C16 3.14 -3.16 2.16; H17 3.48 -4.10 2.60; C18 4.00 -1.96 2.16; H19 5.00 -1.98 2.60; Al(s) -2.02 1.39 -0.02; Al(s) 1.41 -1.05 0.05; Ru(s) -1.27 -1.08 0.11; Ru(s) 0.58 1.48 -0.06; Ru(s) 4.03 -1.08 0.10; Ru(s) 2.29 -3.50 0.11"}}, "notes": ["No barrier was sought between the gas and its adsorbed state.", "In RPBE the top lies below the reactants or the products, so the barrier is only the rise to the higher of those."], "doubts": ["Some of these results are doubtful; see the notes after them."], "notes_on_the_results": {"doubts": ["Al(CH3)2(Cp)* has a ring that lies on the slab, and holds its Al by only one carbon, so it's well on the way to splitting.", "Al(CH3)(Cp)* has a ring that lies on the slab, and holds its Al by only one carbon, so it's well on the way to splitting."]}, "run_times": ["a search for a fragment's poses with the learned potential PET-MAD (83 atoms): 1,078 s on 16 vCPUs (Intel Xeon).", "a search for a step's saddles with the learned potential PET-MAD (83 atoms): 704 s on 16 vCPUs (Intel Xeon).", "rev-vdW-DF2 search for a saddle and its ends in our DFT code, with the learned potential PET-MAD choosing the steps (83 atoms): 2,178 s on 16 vCPUs (Intel Xeon).", "rev-vdW-DF2 relaxation of a slab in our DFT code (64 atoms): 22 s on 16 vCPUs (AMD EPYC).", "rev-vdW-DF2 single point on a slab in our DFT code, with a search for lower electronic states, 3 runs (64 to 83 atoms): 15 to 615 s each on 16 vCPUs (AMD EPYC, Intel Xeon).", "r²SCAN+rVV10 single point on a slab in our DFT code, with a search for lower electronic states, 2 runs (64 to 83 atoms): 150 to 202 s each on 16 vCPUs (Intel Xeon).", "optB88-vdW single point on a slab in our DFT code, with a search for lower electronic states, 2 runs (64 to 83 atoms): 29 to 37 s each on 16 vCPUs (AMD EPYC).", "RPBE single point on a slab in our DFT code, with a search for lower electronic states, 2 runs (64 to 83 atoms): 24 to 33 s each on 16 vCPUs (AMD EPYC).", "searches for saddles and their ends with a learned potential, and not DFT (83 atoms): 28 s on one shared H100.", "rev-vdW-DF2 force constants of an adsorbate by finite differences in our DFT code, 4 runs (83 atoms): 295 to 433 s each on 16 vCPUs (AMD EPYC, Intel Xeon)."]}